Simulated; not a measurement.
{"formula": "Ca2Cu2Si3", "space_group": "Cmcm", "property": "orbital make-up of the electronic states", "method": {"name": "r²SCAN, with Löwdin's projections of the states", "program": "our DFT code", "known_error": "In our tests on 61 crystals, our DFT code and VASP agreed within 0.05 eV on a centre and 1 point on a share nine times in ten, but another choice of orbitals often changes a share by 10 to 60% of itself, and typically moves a centre by 0.1 eV, or by 0.3 for an early metal's d and 0.7 for a metal's p."}, "notes": ["Our DFT code projects the states on free atoms' orbitals, made orthogonal by Löwdin's method, and our own script averages over energy, so counts and shares are approximate.", "A shell's centre is the mean energy of the middle 80% of its filled states, over all its element's atoms, and its marks are the means around their 10% and 90% points. Its count includes its share of the bonds, so a formally empty shell has one too.", "Energies are from the Fermi level, and states are counted down to −12 eV, or −17 for Si 3p. A shell may have gaps between its marks, so its centre is a mean and needn't be a level. Weight in a distant band can pull a mark far out, and the centre too.", "Densities of states are of both spins, and are converged to about 5%, except beside narrow peaks and in dips. Those at the Fermi level are averaged over about 0.1 eV, so beside a steep edge they take in its tail.", "The rest of the states lies in shells that aren't named, such as most elements' outer s, or in no orbital, as between the atoms. Most metals' empty p shells aren't projected on, so their neighbours' counts and shares take in part of that weight.", "The empty d shell of Ca is projected on for the shares, and not for the counts.", "The d shell of Ca is wide enough to take in part of the neighbours' states, so its weight at the Fermi level can be too high."], "structure": {"cell": {"a": 4.256, "b": 17.737, "c": 6.621}, "sites": [["Ca", "4c", 0, 0.0563, 0.25], ["Ca", "4c", 0, 0.8405, 0.25], ["Cu", "8f", 0, 0.313, 0.5616], ["Si", "4c", 0, 0.2255, 0.25], ["Si", "8f", 0, 0.4401, 0.0738]], "relaxed_in": "r²SCAN", "starting_structure": "a calculated one from the Alexandria database"}, "values": {"filled_shells": {"Cu 3d": {"electrons_per_atom": 9.7, "centre_eV": -3.19, "lower_mark_eV": -4.0, "upper_mark_eV": -2.2}, "Si 3p": {"electrons_per_atom": 3.5, "centre_eV": -2.85, "lower_mark_eV": -6.2, "upper_mark_eV": -0.7}}, "states_at_the_fermi_level_per_eV_per_atom": 0.28, "mean_states_per_eV_per_atom_in_ranges_from_the_fermi_level": {"−1.5 to 0 eV": 0.45, "−0.3 to 0 eV": 0.3, "0 to 0.3 eV": 0.29, "0 to 1.5 eV": 0.22}, "shares_at_the_fermi_level_percent": {"Si 3p": 50, "Ca 3d": 27, "Cu 3d": 13, "the rest": 10}, "states_at_the_fermi_level_per_eV_per_atom_of_its_element": {"Ca 3d": 0.27, "Cu 3d": 0.13, "Si 3p": 0.33}}, "ground_state": {"method": "r²SCAN", "program": "our DFT code", "energy_above_hull_meV_per_atom": 63, "magnetic_order": "none"}, "notes_on_the_results": {"notes": ["Within 1.5 eV of the Fermi level the density of states, per eV and atom and averaged over about 0.1 eV, is highest (0.62) at −1.05 eV. Within 1.5 eV of the Fermi level it is lowest (0.12) at +1.15 eV."]}, "run_times": {"this_property": ["Our DFT code, r²SCAN single point with density of states, 2 runs (14 atoms, 486 k-points, 2,560-point k-mesh for the density of states): 56 to 64 s each on 16 vCPUs (AMD EPYC).", "Of these, the runs added for the analysis of the shells (methods run: r²SCAN) used 15 vCPU-minutes.", "Of these, the runs added for the analysis of the Fermi level (methods run: r²SCAN) used 17 vCPU-minutes.", "A calculation may also rest on runs that weren't added for it."]}}